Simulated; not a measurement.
{"formula": "CaMgGe", "space_group": "Pnma", "property": "point defect", "of": {"defect": "Co on Mg's site"}, "method": {"name": "r²SCAN supercell at one k-point, searched from several starting structures in PBEsol, corrected for its size, and set against HSE06's band edges", "program": "VASP 6.6.1, with our DFT code for the band edges and the permittivity, and pydefect 0.10.1 for the correction", "known_error": "Twenty-nine levels of Ti to Cu, nearly all in tetrahedral semiconductors, were 0.2 eV from measured ones on average, but both in gaps of over 3.5 eV were 0.8 too high; formation energies were 0.5 eV off for Schottky and Frenkel pairs, nearly all in halides, and a like calculation of neutral oxygen vacancies was 0.8 eV off."}, "notes": ["Charges from +3 to −3 were calculated, in a supercell of 48 atoms whose images lie 11.2 Å apart. There, at one mean-value k-point, away from Γ, VASP relaxed 35 defect structures with PBEsol, and then, with r²SCAN, the best at each charge that the defect held. A relaxation stops, often at its first step in the second functional, once it is predicted to gain under 4 meV more in the first or 8 meV in the second, and that gain is counted. One that runs out of steps may have up to 50 meV left. The size correction (after Kumagai and Oba) uses a static permittivity of 24 to 28 by axis, from our DFT code's perturbation theory with r²SCAN. That functional gives this crystal a direct gap of only 0.28 eV, so the permittivity is a rough one, from a coarse k-mesh that avoids the points of high symmetry.", "Where Co has a partly filled d or f shell, its levels are less sure, since r²SCAN misplaces such a shell.", "Only the nearest neighbours are listed, so longer bonds may be left out."], "caution": "Some of these results are doubtful; see the notes after them.", "values": {"host_band_gap_eV": 0.29, "stable_charges": [0, -1], "further_charges_may_be_stable": true, "transition_levels": [{"charges": "0/-1", "above_valence_band_eV": null, "below_conduction_band_eV": null}], "formation_energy_with_fermi_level_at_valence_band_top_eV": {"0": null, "-1": 1.04}, "formation_energy_with_fermi_level_in_mid_gap_eV": 0.89, "growth_for_these_energies": {"favours_the_defect": "most", "chemical_potentials_from_elements_at_0_K_eV": {"Co": 0.0, "Mg": -0.47}, "in_equilibrium_with": ["elemental Co", "solid CaGe from the Materials Project"]}, "unpaired_electrons": {"-1": 2}}, "structure": {"cell": {"a": 7.5, "b": 4.439, "c": 8.33}, "sites": [["Ca", "4c", 0.0197, 0.25, 0.1805], ["Mg", "4c", 0.1428, 0.25, 0.5634], ["Ge", "4c", 0.2691, 0.25, 0.8856]], "relaxed_in": "r²SCAN", "starting_structure": "a calculated one from the Materials Project"}, "ground_state": {"method": "r²SCAN", "program": "our DFT code", "energy_above_hull_meV_per_atom": 0, "magnetic_order": "none"}, "notes_on_the_results": {"notes": ["Aligned by the mean electrostatic potential, HSE06's valence-band top lies 0.08 eV below r²SCAN's, and its conduction-band bottom 0.02 eV above r²SCAN's, whose gap is 0.19 eV with the supercell's settings. Unless it is said below, a deep level stays put while those edges move, so its depth changes by that edge's shift.", "The level (0/−1) isn't given: a further hole may well be held like the one before it, but this method can't show how deeply. It isn't known whether the defect can turn positive.", "At a charge of −1, with two unpaired electrons and 97% of the atoms' spin on one Co, it has 4 Ge at 2.61 to 3.01 Å, 2 Mg at 3.06 to 3.09 Å and 3 Ca at 3.11 to 3.24 Å, where Mg had 4 Ge at 2.75 to 2.85 Å, 2 Mg at 3.26 Å and 3 Ca at 3.31 Å.", "These further numbers aren't settled. By r²SCAN's own states, at +3, +2, +1, 0, −1, −2 and −3, (0/−1) lies 0.06 eV inside the valence band. A carrier in a wide orbital is counted from its band edge there, and moves with it from r²SCAN to HSE06. The energy of so spread a hole depends on the cell. At its one k-point, the perfect crystal's highest filled level lies 0.35 eV below the valence-band top.", "These numbers aren't settled, and are only for information. With the Fermi level at the valence-band top, the formation energy came out at 1.03 eV or less at a charge of 0. A bound isn't a run's energy, but that of the next charge with a weakly bound carrier added.", "With the Fermi level at the valence-band top, the formation energy is 3.49 eV at a charge of +3, 2.31 eV at +2, 1.50 eV at +1 and 3.00 eV at −3. By these runs those charges are never stable, and in a larger cell the defect may not keep them.", "The remaining notes are on the crystal's structure and ground state.", "Learned potentials relaxed some other structures of this formula and put them higher, and DFT didn't calculate them, so one may still be lower.", "In r²SCAN, a gap as narrow as this crystal's is often half the real one, or less."]}, "run_times": {"this_property": ["Our DFT code, r²SCAN single point (12 atoms, 45 k-points): 7 s on 4 vCPUs (AMD EPYC).", "Our DFT code, HSE06 single point with band energies, 2 runs (12 atoms, 54 k-points, bands at 4 k-points): 96 s to 2.0 min each on 16 vCPUs (AMD EPYC).", "Our DFT code, r²SCAN single point with band energies (12 atoms, 72 k-points, bands at 4 k-points): 12 s on 4 vCPUs (AMD EPYC).", "Our DFT code, r²SCAN DFPT permittivity and Born charges with their ground state (12 atoms, 45 k-points): 3.3 min on 16 vCPUs (AMD EPYC).", "Our DFT code, r²SCAN DFPT Γ-point phonons with their ground state (12 atoms, 45 k-points): 9.2 min on 16 vCPUs (AMD EPYC).", "pydefect, finite-size charge corrections, 38 runs: 2 to 3 s each on 4 vCPUs, summing to 91 s.", "Its runs, timed or not, include those on the perfect crystal, and any on an element, but not those behind its hull of competing phases."]}}